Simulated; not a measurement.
{"formula": "BaPd(NO2)4·H2O", "space_group": "P2_1/c", "property": "orbital make-up of the electronic states", "method": {"name": "r²SCAN, with Löwdin's projections of the states", "program": "our DFT code", "known_error": "In our tests on 61 crystals, our DFT code and VASP agreed within 0.05 eV on a centre and 1 point on a share nine times in ten, but another choice of orbitals often changes a share by 10 to 60% of itself, and typically moves a centre by 0.1 eV, or by 0.3 for an early metal's d and 0.7 for a metal's p."}, "notes": ["Our DFT code projects the states on free atoms' orbitals, made orthogonal by Löwdin's method, and our own script averages over energy, so counts and shares are approximate.", "A shell's centre is the mean energy of the middle 80% of its filled states, over all its element's atoms, and its marks are the means around their 10% and 90% points. Its count includes its share of the bonds, so a formally empty shell has one too.", "What a shell has below the lowest energy that is counted, as in the 2s bands of N, O and F, is left out, so its count can be short.", "Energies are from the valence-band top, and states are counted down to −12 eV, or −17 for Ba 5p. A shell may have gaps between its marks, so its centre is a mean and needn't be a level. Weight in a distant band can pull a mark far out, and the centre too.", "The shares of the highest filled and the lowest empty state are means over any states that are degenerate with them. Those within 0.3 eV can differ, since a flatter band nearby can outweigh that state.", "The rest of the states lies in shells that aren't named, such as most elements' outer s, or in no orbital, as between the atoms. Most metals' empty p shells aren't projected on, so their neighbours' counts and shares take in part of that weight.", "The empty d shell of Ba is projected on for the shares, and not for the counts.", "The d shell of Ba is wide enough to take in part of the neighbours' states, so its weight in the filled states can be too high.", "These states are calculated without spin–orbit coupling, which would split Ba 5p.", "The remaining notes are on the crystal's structure and ground state.", "In our tests on compounds of Rh, Ir, Pd, Pt or Au with oxygen or a halogen, the gap in r²SCAN was typically 30 to 50% narrower than HSE06's, which may itself be too wide."], "caution": "The crystal's structure or ground state is in some doubt; see the notes after the results.", "values": {"filled_shells": {"Ba 5p": {"electrons_per_atom": 6.0, "centre_eV": -11.23, "lower_mark_eV": -12.1, "upper_mark_eV": -9.9}, "Pd 4d": {"electrons_per_atom": 8.7, "centre_eV": -2.06, "lower_mark_eV": -5.1, "upper_mark_eV": -0.5}, "N 2p": {"electrons_per_atom": 2.5, "centre_eV": -7.67, "lower_mark_eV": -9.4, "upper_mark_eV": -4.5}, "H 1s": {"electrons_per_atom": 0.3, "centre_eV": -7.63, "lower_mark_eV": -8.5, "upper_mark_eV": -4.8}, "O 2p": {"electrons_per_atom": 4.5, "centre_eV": -4.19, "lower_mark_eV": -8.5, "upper_mark_eV": -1.3}}, "shares_within_0.3_eV_of_the_valence_band_top_percent": {"Pd 4d": 49, "O 2p": 25, "N 2p": 8, "Ba 5d": 1, "the rest": 17}, "shares_within_0.3_eV_of_the_conduction_band_bottom_percent": {"O 2p": 45, "N 2p": 43, "Pd 4d": 5, "Ba 5d": 2, "the rest": 5}, "shares_of_the_highest_filled_state_percent": {"Pd 4d": 47, "O 2p": 28, "N 2p": 7, "Ba 5d": 1, "the rest": 17}, "shares_of_the_lowest_empty_state_percent": {"O 2p": 46, "N 2p": 45, "Ba 5d": 3, "Pd 4d": 2, "the rest": 3}}, "structure": {"cell": {"a": 10.621, "b": 7.545, "c": 14.119, "beta": 128.98}, "sites": [["Ba", "4e", 0.1953, 0.0861, 0.3162], ["Pd", "4e", 0.3685, 0.6036, 0.2465], ["N", "4e", 0.1694, 0.588, 0.2371], ["N", "4e", 0.2429, 0.5246, 0.0693], ["N", "4e", 0.4352, 0.1196, 0.2468], ["N", "4e", 0.4919, 0.1972, 0.0799], ["H", "4e", 0.0882, 0.0491, 0.9794], ["H", "4e", 0.1472, 0.6311, 0.4713], ["O", "4e", 0.055, 0.5515, 0.4264], ["O", "4e", 0.1102, 0.7246, 0.2441], ["O", "4e", 0.1015, 0.0548, 0.7206], ["O", "4e", 0.1933, 0.1282, 0.5354], ["O", "4e", 0.2317, 0.6315, -0.0025], ["O", "4e", 0.3219, 0.0135, 0.1854], ["O", "4e", 0.3737, 0.1156, -0.0052], ["O", "4e", 0.4338, 0.2326, 0.3095], ["O", "4e", 0.4811, 0.6501, 0.9374]], "relaxed_in": "r²SCAN", "starting_structure": "a calculated one from the Materials Project"}, "ground_state": {"method": "r²SCAN", "program": "our DFT code", "energy_above_hull_meV_per_atom": 90, "magnetic_order": "none"}, "notes_on_the_results": {"notes": ["The highest energy at which Ba 5p holds most of the states is −10.44 eV, and the next band begins 1.75 eV above that.", "The remaining notes are on the crystal's structure and ground state.", "The crystal's relaxation moved far from the starting structure."]}, "run_times": {"this_property": ["Our DFT code, r²SCAN single point with density of states, 2 runs (68 atoms, 36 k-points, 240-point k-mesh for the density of states): 4.0 to 4.2 min each on 16 vCPUs (AMD EPYC).", "Of these, the runs added for the analysis of the shells (methods run: r²SCAN) used 67 vCPU-minutes.", "Of these, the runs added for the analysis of the band edges (methods run: r²SCAN) used 64 vCPU-minutes.", "A calculation may also rest on runs that weren't added for it."]}}